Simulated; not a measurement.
{"formula": "MgFeAlCr3O8", "space_group": "P1", "property": "relaxed structure and formation energy", "method": {"name": "r²SCAN+U (U = 2.5 eV on Fe and 1 eV on Cr)", "program": "dft", "known_error": "On oxides and halides with a U in our tests, it missed measured formation enthalpies by 0.03 eV per atom and volumes by 1% on average. Its competing phases and elements may have used any of our builds. Put on one zero, their energies agreed within 0.13 meV per atom in nine of ten, but about one magnetic run in fifty ended in another state."}, "notes": ["A learned potential took the relaxation's first steps, and DFT finished it. No distortion of lower symmetry was looked for, except any that an order of spins or orbitals brings, so the crystal may be unstable against one.", "The hull is built from a list of measured and predicted phases of these elements, in the same method. Most of those were relaxed by a learned potential and then loosely by DFT, which in a few left the potential's cell as it was.", "The energies of the metals with a U, and of O₂, F₂ and Cl₂, each have a shift that is fitted to measured formation enthalpies.", "A label such as Cr1 counts that element's sites, in the structure's order.", "Our list of phases has no other structure of this formula, so none was compared.", "Its gap is called direct or indirect in the zone of the magnetic cell, which is twice as large as the crystal's primitive cell and folds its bands.", "In our tests on oxides, the gap in r²SCAN with a U missed measured ones by 0.5 eV on average, and was about as often too wide as too narrow.", "r²SCAN+U can choose the wrong magnetic order, or give one to a crystal that really has none.", "With a U, an order of the d orbitals can distort a crystal far more than it really does."], "caution": "Some of these results are doubtful; see the notes after them.", "structure": {"cell": {"a": 5.839, "b": 5.862, "c": 5.866, "alpha": 60.04, "beta": 60.52, "gamma": 89.72}, "sites": [["Mg", "1a", 0, 0, 0], ["Fe", "1a", 0.2434, 0.7534, 0.499], ["Al", "1a", 0.6239, 0.3755, 0.2494], ["Cr", "1a", 0.1236, 0.3758, 0.2487], ["Cr", "1a", 0.6241, 0.8767, 0.7475], ["Cr", "1a", 0.6258, 0.374, 0.746], ["O", "1a", 0.3842, 0.611, 0.777], ["O", "1a", 0.3951, 0.611, 0.2221], ["O", "1a", 0.3972, 0.1678, 0.2205], ["O", "1a", 0.4101, 0.1461, 0.7083], ["O", "1a", 0.8322, 0.603, 0.7901], ["O", "1a", 0.8539, 0.5895, 0.2683], ["O", "1a", 0.8551, 0.1419, 0.2699], ["O", "1a", 0.868, 0.1361, 0.7221]], "relaxed_in": "r²SCAN+U (U = 2.5 eV on Fe and 1 eV on Cr)", "before_relaxation": {"source": "a calculated one from the Materials Project", "space_group": "R3m", "cell": {"a": 6.004, "c": 14.364}, "sites": [["Mg", "3a", 0, 0, 0], ["Fe", "3a", 0, 0, 0.2482], ["Al", "3a", 0, 0, 0.6248], ["Cr", "9b", 0.1669, 0.8331, 0.4573], ["O", "3a", 0, 0, 0.3844], ["O", "3a", 0, 0, 0.8628], ["O", "9b", 0.1485, 0.8515, 0.7076], ["O", "9b", 0.1873, 0.8127, 0.208]]}}, "values": {"formation_energy_eV_per_atom": -2.568, "energy_above_hull_meV_per_atom": 4, "band_gap_eV": 2.45, "gap_is_direct": false, "least_direct_gap_eV": 2.48, "density_g_per_cm3": 4.53, "volume_Å3_per_atom": 10.25, "magnetic_order": "antiferromagnetic", "kind_of_order_is_decided_in_this_method": true, "net_moment_μB_per_formula_unit": 0.0, "dimensions_of_bonding": 3, "is_polar": true, "nearest_neighbours_Å": {"Al–O": 1.92, "Mg–O": 1.95, "Cr–O": 1.98, "Fe–O": 1.99}, "neighbours": {"Mg": "4 O (1 at 1.95 and 3 at 1.98 Å) [MgO₄ tetrahedron, angles 105 to 113°]", "Fe": "4 O (1 at 1.99, 2 at 2.00 and 1 at 2.01 Å) [FeO₄ tetrahedron, angles 106 to 114°]", "Al": "6 O (4 at 1.92 and 2 at 1.93 Å) [AlO₆ octahedron, angles 84 to 95°]", "Cr1, Cr2 and Cr3": "6 O at 1.98 to 2.01 Å [CrO₆ octahedron, angles 80 to 99°]", "O1": "3 Cr at 1.98 Å and 1 Fe at 2.00 Å", "O2, O3 and O5": "1 Al at 1.92 to 1.93 Å, 2 Cr at 2.00 Å and 1 Fe at 1.99 to 2.01 Å", "O4, O6 and O7": "1 Al at 1.92 Å, 1 Mg at 1.98 Å and 2 Cr at 2.00 to 2.01 Å", "O8": "1 Mg at 1.95 Å and 3 Cr at 1.99 Å"}, "shortest_distances_of_other_pairs_Å": {"Cr–Cr": 2.91, "Al–Cr": 2.91, "Fe–Cr": 3.4, "Mg–Cr": 3.42, "Mg–Al": 3.44, "Fe–Al": 3.45, "Mg–Fe": 3.54}, "lowest_mixture_of_other_formulas": [{"formula": "FeCr2O4", "space_group": "I4_1/amd", "share_of_atoms": 0.5, "formation_energy_eV_per_atom": -2.165}, {"formula": "MgAl2O4", "space_group": "Fd-3m", "share_of_atoms": 0.25, "formation_energy_eV_per_atom": -3.339, "structure_is_from": "the Materials Project"}, {"formula": "MgCr2O4", "space_group": "Fd-3m", "share_of_atoms": 0.25, "formation_energy_eV_per_atom": -2.621, "structure_is_from": "the Materials Project"}], "energy_above_that_mixture_meV_per_atom": 4}, "notes_on_the_results": {"notes": ["The crystal's structure is within 0.1 Å of space group R3m.", "The crystal's relaxation began in space group R3m with 14 atoms in the primitive cell, and didn't keep that symmetry.", "Through its 4 O, Mg shares corners with 3 Al and 9 Cr. Through its 4 O, Fe shares corners with 3 Al and 9 Cr. Through its 6 O, Al shares edges with 6 Cr, and corners with 3 Mg and 3 Fe. Through its 6 O, each Cr shares edges with 2 Al and 4 Cr, and corners with 3 Mg and 3 Fe.", "The formation energy is relative to hcp Mg, Fe's fitted energy, fcc Al, Cr's fitted energy and O₂'s fitted energy.", "In rougher runs, whose k-points may differ, another magnetic order lies only 1.9 meV per Fe or Cr atom above the one that is given, and has a gap in r²SCAN+U that is about 0.3 eV narrower.", "Occupations of the d shells' natural orbitals, out of 1 for each spin, with U = 1 eV on Cr and 2.5 eV on Fe: Fe, majority 1.00 × 2, 0.99 × 3 and minority 0.98, 0.10, 0.09, 0.07, 0.04; Cr2, majority 0.99 × 2, 0.98, 0.32, 0.31 and minority 0.24 × 2, 0.09 × 2, 0.08; Cr1, majority 0.99 × 2, 0.98, 0.32, 0.30 and minority 0.24 × 2, 0.09 × 2, 0.08; Cr3, majority 0.99, 0.98 × 2, 0.31 × 2 and minority 0.24 × 2, 0.09 × 2, 0.08.", "The electrons with a U may settle in several states, and this is the lowest that a search found in this cell. The orbitals with a U have less symmetry than the starting structure, and the atoms were free to follow."]}, "run_times": {"relaxation_and_ground_state": ["The learned potential PET-OMat, first guess at the structure, which DFT may not use (14 atoms): 7 s on 4 vCPUs (Intel Xeon).", "r²SCAN+U single point (14 atoms, 4×4×4 k-mesh, spin-polarised): 22 s on 4 vCPUs (AMD EPYC).", "r²SCAN+U search for the lowest filling of the orbitals, 3 runs (spin-polarised, light settings): from 33 s (28 atoms, 12 k-points) to 3.4 min (14 atoms, 16 k-points) on 4 vCPUs (AMD EPYC), summing to 6.8 min.", "r²SCAN+U single point, 4 runs (14 atoms, 4×4×4 k-mesh, spin-polarised): 22 to 33 s each on 4 vCPUs (AMD EPYC), summing to 1.8 min.", "r²SCAN+U relaxation (14 atoms, 4×4×4 k-mesh, spin-polarised, 5 steps): 38 s on 4 vCPUs (AMD EPYC).", "r²SCAN+U relaxation (14 atoms, 4×4×4 k-mesh, spin-polarised, 4 steps): 16 s on 16 vCPUs (AMD EPYC).", "r²SCAN+U single point, 10 runs (14 atoms): from 11 s (4×4×4 k-mesh, light settings) to 28 s (4×4×4 k-mesh, spin-polarised) on 4 vCPUs (AMD EPYC), summing to 3.2 min.", "r²SCAN+U single point, 15 runs (28 atoms, spin-polarised, light settings): from 9 s to 12 s (both of those: 24 k-points) on 16 vCPUs (AMD EPYC), summing to 2.6 min.", "r²SCAN+U relaxation, 8 runs (spin-polarised): from 16 s (14 atoms, 4×4×4 k-mesh, 5 steps) to 96 s (28 atoms, 168 k-points, 2 steps) on 16 vCPUs (AMD EPYC), summing to 5.0 min.", "r²SCAN+U single point with band energies, 3 runs (28 atoms, 168 k-points, spin-polarised): from 50 s (bands at 30 k-points) to 93 s (bands at 146 k-points) on 16 vCPUs (AMD EPYC), summing to 3.5 min.", "Together these used 3.9 vCPU-hours."]}}